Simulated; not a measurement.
{"formula": "SrCa2Ag2Sn2", "space_group": "R-3m", "property": "Mössbauer parameters", "of": {"nucleus": "119Sn"}, "method": {"name": "r²SCAN", "program": "dft", "known_error": "In our tests its isomer shifts missed 27 measured ones by 0.12 mm/s on average, and its splittings were typically a quarter off, and too large for tin(II)."}, "notes": ["The parameters are for atoms at rest. Velocities are for the γ ray of 23.87 keV. The splitting has the sign of eQVzz, for the excited level's tabulated quadrupole moment Q of −132 mb (Stone, IAEA, INDC(NDS)-0833, 2021).", "The isomer shift is against CaSnO₃ or SnO₂, from the density at the nucleus by a straight line that is fitted to the measured shifts of 27 sites. How well it ranks similar crystals hasn't been tested.", "Spin–orbit coupling is left out, which can move the gradients at and beside Sn. In our tests it moved some heavy elements' by next to nothing, and Bi's in Bi₂Se₃ by over half."], "values": {"sites": {"Sn": {"isomer_shift_mm_per_s": 1.74, "quadrupole_splitting_mm_per_s": -0.08, "Vzz_1e21_V_per_m2": 0.91, "asymmetry": 0, "Vzz_axis": "along c"}}}, "structure": {"cell": {"a": 4.923, "c": 28.589}, "sites": [["Sr", "3a", 0, 0, 0], ["Ca", "6c", 0, 0, 0.1284], ["Ag", "6c", 0, 0, 0.4092], ["Sn", "6c", 0, 0, 0.2521]], "relaxed_in": "r²SCAN", "starting_structure": "a calculated one from the Alexandria database"}, "ground_state": {"method": "r²SCAN", "program": "dft", "energy_above_hull_meV_per_atom": 30, "magnetic_order": "none"}, "notes_on_the_results": {"notes": ["By Löwdin's projections, Sn's valence shell holds 1.42 s and 3.63 p electrons, of which the p orbital along the axis of Vzz holds 1.25 electrons, and the two across it 1.19 each on average. These counts move charge from anions to cations, so they compare only between sites with like neighbours, and to about 0.03 electron. In our tests an imbalance of under 0.2 electron followed the gradient poorly. In a few test crystals an s electron was worth about +3.6 mm/s of shift, and a p electron −0.4."]}, "run_times": {"this_property": ["r²SCAN single point with electric field gradients, 2 runs (7 atoms): 8 s (1,323 k-points) and 19 s (2,646 k-points) on 16 vCPUs (AMD EPYC).", "r²SCAN single point (7 atoms, 500 k-points): 19 s on 4 vCPUs (AMD EPYC).", "Together these used 8.5 vCPU-minutes."]}}